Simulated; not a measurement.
{"formula": "Sr2CaPbBr8", "space_group": "P2/m", "property": "refractive index and optical absorption", "method": {"name": "r²SCAN with spin–orbit coupling, by independent particles, with the shift that would give HSE06's gap without the coupling, and without excitons, local fields or phonons", "program": "dft", "known_error": "In our tests it missed 15 measured gaps of compounds of Tl, Pb or Bi by 0.4 eV on average, mostly too low, and eight refractive indices were 4% too high."}, "notes": ["Each transition is smeared by 0.1 eV, which limits how well an onset is placed.", "In our tests on five halides of Tl or Pb, HSE06's gap with the coupling was 0.4 to 1.0 eV narrower than the measured one.", "The remaining notes are on the crystal's structure and ground state.", "Without spin–orbit coupling, the gap in r²SCAN+rVV10 of a halide of Tl or Pb is typically about 10% too narrow.", "With spin–orbit coupling a gap in r²SCAN+rVV10 is usually too narrow, so it needn't be nearer the real one than the gap without."], "values": {"refractive_index_at_long_wavelengths": 1.86, "electronic_permittivity": 3.47, "refractive_index_at_589_nm": 1.92, "refractive_index_at_589_nm_by_polarisation": {"at 43° from a": 1.89, "at 43° from c": 1.92, "along b": 1.96}, "birefringence_at_long_wavelengths": 0.058, "birefringence_at_589_nm": 0.067, "abbe_number": 19, "onset_of_direct_absorption_at_1_per_μm_eV": 3.92, "onset_above_band_gap_eV": 0.09, "onset_of_direct_absorption_at_10_per_μm_eV": 4.04, "direct_absorption_at_589_nm_per_μm": 0, "efficiency_of_an_ideal_solar_cell_0.5_μm_thick_by_direct_absorption_percent": 0.1}, "structure": {"cell": {"a": 6.725, "b": 9.02, "c": 7.035, "beta": 90.22}, "sites": [["Sr", "2i", 0, 0.2464, 0], ["Ca", "1g", 0.5, 0, 0.5], ["Pb", "1h", 0.5, 0.5, 0.5], ["Br", "2m", 0.2568, 0, 0.159], ["Br", "2n", 0.2522, 0.5, 0.1441], ["Br", "4o", 0.257, 0.2401, 0.6447]], "relaxed_in": "r²SCAN+rVV10", "starting_structure": "a calculated one from the Alexandria database"}, "ground_state": {"method": "r²SCAN+rVV10", "program": "dft", "energy_above_hull_meV_per_atom": 42, "magnetic_order": "none"}, "notes_on_the_results": {"notes": ["Every transition is moved up by 0.48 eV, which without the coupling would make the least direct gap 4.84 eV, as in HSE06. The coupling narrows r²SCAN's least direct gap by 0.92 eV, to 3.44 eV, which the shift makes 3.92 eV. It narrows r²SCAN's band gap by 0.74 eV, and the same change turns the 4.58 eV in HSE06 into 3.83 eV.", "All polarisations reach 1 per μm together, at 3.92 eV.", "Up to 11 eV, the mean ε₂, smoothed by 0.1 eV, has peaks of 2.1 at 4.2 eV, 2.7 at 5.5 eV, 4.5 at 6.9 eV and 3.6 at 9.3 eV.", "Without the coupling, by the same functional and shift, absorption would reach 1 per μm at 4.84 eV, which is 0.26 eV above its band gap of 4.58 eV; the spread between polarisations would be 0.18 eV; the index at 589 nm would be 1.90; the Abbe number would be 24.0; a film's efficiency would be 0.0%."]}, "run_times": {"this_property": ["r²SCAN single point, 2 runs (12 atoms): 14 s (24 k-points) and 27 s (96 k-points) on 4 vCPUs (Intel Xeon).", "r²SCAN single point with band energies, 2 runs (12 atoms, 24 k-points): 15 s (bands at 48 k-points) and 19 s (bands at 71 k-points) on 16 vCPUs (Intel Xeon).", "HSE06 single point with band energies (12 atoms, 12 k-points, bands at 7 k-points): 24 s on 16 vCPUs (Intel Xeon).", "r²SCAN+SOC single point with band energies (12 atoms, 24 k-points, with a search for the band edges over many further k-points): 27 s on 16 vCPUs (Intel Xeon).", "r²SCAN+SOC single point with independent-particle optics (12 atoms, 72 k-points, 576-point k-mesh for the optics, 276 bands): 7.9 min on 16 vCPUs (Intel Xeon).", "r²SCAN single point with independent-particle optics (12 atoms, 72 k-points, 576-point k-mesh for the optics, 138 bands): 67 s on 16 vCPUs (Intel Xeon).", "r²SCAN single point with independent-particle optics (12 atoms, 36 k-points, 18-point k-mesh for the optics, 138 bands, k·p interpolation between the k-points): 84 s on 4 vCPUs (Intel Xeon).", "Together these used 2.9 vCPU-hours."]}}